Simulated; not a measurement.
{"material": "YPt₃ on β-Ga₂O₃(001)", "family": "contacts to zinc oxide and gallium oxide", "design": {"semiconductor": "beta-Ga2O3", "face": "(001)", "contact": "YPt3"}, "name": "YPt₃ on β-Ga₂O₃(001)", "semiconductor": "beta-Ga2O3", "semiconductor_face": "(001)", "contact": "YPt3", "contact_structure": "relaxed from COD 1537937", "contact_space_group": "Pm-3m", "spin": "none, so any magnetic order is left out", "terminating_element": null, "segregated_element": null, "method": "Periodic cells of alternating semiconductor and contact, each with two interfaces and its own orientation of the contact, which takes the strain. The learned potential PET-MAD chose each cell's endings and arrangement. The DFT code then relaxed all but the semiconductor's middle in r²SCAN (PAW, 480 eV). A barrier joins r²SCAN's Fermi level to the bulk's HSE06 band edges through the electrostatic potential in that middle. It and the interface energy are means of the cell's two interfaces. The interface energy is against the bulk semiconductor and the strained contact, whose strain energy is the learned potential's, at the chemical potentials given, which are in the middle of any range that is left free, and against the pure element for any added atoms. That with no reservoir has each cell at the potentials that favour it least, of those that the two crystals allow. A relaxation has settled once its forces are under 0.12 eV/Å and the next step promises under 0.03 eV, or once they are under 0.35 eV/Å and two steps have gained under 0.03 eV.", "check_against_measurements": {"summary": "This method failed its comparison with measurements on such contacts. Against published electron barriers of 28 contacts on ZnO and β-Ga₂O₃, it was 0.57 eV off (root mean square), and 0.28 eV too low on average. The difference between two contacts was 0.75 eV off, which is worse than the 0.25 eV of predicting none, as it makes barriers vary with the metal far more than measured ones do. Compounds and interface energies are unchecked. That comparison came before the search was made to favour stoichiometric faces, and a rerun of most of its cases was still worse than predicting none. The calculated gaps of ZnO and β-Ga₂O₃ are only 2.50 and 4.19 eV, against a measured 3.35 (as quoted in Allen's thesis, University of Canterbury, 2008) and 4.88 (as quoted by Mock et al., Physical Review B 96, 245205, 2017), so hole barriers are probably too low. So these values are this method's, and aren't known to be a real contact's.", "properties": {}}, "notes": ["every interface is clean and at 0 K; the search lets the outer 3 to 4 Å of each crystal mix, which for a reactive metal can take up most or all of the contact, as that may be only 11 Å thick", "the search is short and can miss the lowest arrangement, and the barriers have no image lowering or band bending", "the k-mesh is shifted to leave out the zone's centre, so states at a band's very edge aren't sampled; a negative barrier means that the Fermi level lies in the band, and its size is rough", "in choosing the cells, any more or less O than a stoichiometric face has was priced at whichever end of the semiconductor's range of chemical potentials favours it least"], "caution": "Some of these results are doubtful; see the notes after them.", "electron_barrier_eV": 0.08, "hole_barrier_eV": 4.1, "hse06_band_gap_eV": 4.19, "interface_energy_J_per_m2": -0.09, "interface_energy_with_no_reservoir_J_per_m2": 1.53, "values_are": "means over the cells", "cells_without_a_result": 0, "barrier_standard_error_eV": 0.51, "barrier_standard_error_is": "from the difference between a cell's two interfaces", "chemical_potentials_against_the_elements_eV": {"Ga": -2.61, "O": -1.74, "Y": -2.14, "Pt": -0.71}, "cells": [{"contact_face": "(100)", "contact_strains_percent": [5.8, 4.9], "area_angstrom2": 74.5, "formula": "Ga63O96Pt36Y18", "electron_barrier_eV": 0.04, "hole_barrier_eV": 4.15, "interface_energy_J_per_m2": -0.32, "rough_electron_barriers_at_the_semiconductors_upper_and_lower_faces_from_the_field_in_its_middle_eV": [0.57, -0.49], "k_mesh": [4, 2, 1], "largest_force_eV_per_angstrom": 0.06, "relaxation_settled": true, "thickest_mixed_layer_angstrom": 3.5, "contact_atoms": 54, "contact_atoms_over_3.6_angstrom_from_the_semiconductors": 27, "structure_from_the_learned_potential": {"lattice_angstrom": [[-6.077, 0.0, 0.0], [0.0, -12.256, 0.0], [2.978, 4.992, 36.942]], "species": ["Pt", "Pt", "Pt", "Pt", "Pt", "Pt", "Ga", "Pt", "Pt", "Pt", "Ga", "Y", "Y", "Y", "Ga", "O", "O", "Y", "O", "O", "O", "Y", "O", "O", "O", "Ga", "Ga", "Ga", "Ga", "Ga", "O", "O", "O", "O", "O", "O", "O", "O", "Ga", "Ga", "Ga", "Ga", "O", "O", "O", "O", "Ga", "Ga", "Ga", "Ga", "O", "O", "O", "O", "O", "O", "O", "O", "Ga", "Ga", "Ga", "Ga", "O", "O", "O", "O", "Ga", "Ga", "Ga", "Ga", "O", "O", "O", "O", "O", "O", "O", "O", "Ga", "Ga", "Ga", "Ga", "O", "O", "O", "O", "Ga", "Ga", "Ga", "Ga", "O", "O", "O", "O", "O", "O", "O", "O", "Ga", "Ga", "Ga", "Ga", "O", "O", "O", "O", "Ga", "Ga", "Ga", "Ga", "O", "O", "O", "O", "O", "O", "O", "O", "Ga", "Ga", "Ga", "Ga", "O", "O", "O", "O", "Ga", "Ga", "Ga", "Ga", "O", "O", "O", "O", "O", "O", "O", "O", "Ga", "Ga", "Ga", "Ga", "O", "O", "O", "O", "Ga", "Ga", "Ga", "Ga", "O", "O", "O", "O", "O", "O", "O", "O", "Ga", "Ga", "Ga", "Ga", "O", "O", "O", "Ga", "O", "Ga", "Ga", "Y", "O", "O", "O", "O", "Y", "Y", "Y", "Pt", "Y", "Pt", "Pt", "Pt", "Pt", "Pt", "Pt", "Pt", "Pt", "Pt", "Pt", "Pt", "Pt", "Pt", "Pt", "Y", "Y", "Y", "Y", "Pt", "Pt", "Pt", "Pt", "Pt", "Pt", "Pt", "Pt", "Pt", "Pt", "Pt", "Pt", "Y", "Y", "Y", "Y"], "cartesian_positions_angstrom": [[-2.651, -9.086, -14.747], [-5.452, -0.113, -14.734], [-5.703, -3.079, -14.592], [-6.02, -5.925, -14.59], [-2.918, -6.229, -14.622], [-2.334, -11.879, -14.278], [-1.895, -3.983, -14.141], [-3.382, -2.054, -13.848], [-4.72, -8.017, -13.502], [-0.529, -10.037, -13.506], [-4.233, -10.621, -13.349], [-1.46, -7.233, -12.528], [-4.518, -5.102, -12.455], [-0.395, -1.249, -12.43], [-1.591, -10.504, -11.432], [-1.156, -2.96, -11.035], [-6.068, -6.249, -10.936], [-3.2, -2.062, -10.917], [-4.95, -0.651, -10.91], [-2.955, -6.151, -10.875], [-1.685, -0.134, -10.765], [-4.794, -8.78, -10.626], [-4.479, -3.879, -10.428], [-3.141, -10.205, -10.356], [-0.142, -10.281, -10.174], [-6.074, -3.181, -9.677], [-1.466, -5.979, -9.648], [-6.041, -12.06, -9.582], [-4.447, -5.661, -9.521], [-2.983, -11.761, -9.299], [-4.613, -7.448, -8.816], [-3.074, -1.407, -8.783], [-1.422, -7.564, -8.727], [-0.025, -1.602, -8.701], [-0.097, -4.889, -8.642], [-3.001, -5.452, -8.241], [-4.587, -11.659, -8.202], [-1.476, -11.68, -8.118], [-2.995, -7.438, -7.483], [-4.543, -1.317, -7.403], [-6.073, -7.577, -7.41], [-1.55, -1.293, -7.38], [-3.04, -9.383, -7.275], [-4.564, -3.253, -7.211], [-6.048, -9.42, -7.188], [-1.574, -3.201, -7.159], [-3.056, -4.229, -6.817], [-1.516, -10.326, -6.817], [-4.534, -10.366, -6.81], [-0.044, -4.131, -6.788], [-4.558, -7.05, -6.314], [-3.058, -0.891, -6.254], [-1.491, -7.026, -6.276], [0.008, -0.934, -6.264], [-4.55, -10.781, -5.052], [-3.045, -4.658, -5.057], [-1.523, -10.759, -5.058], [-0.006, -4.664, -5.071], [-4.557, -7.505, -4.484], [-3.038, -1.377, -4.484], [-1.519, -7.505, -4.484], [0.0, -1.377, -4.484], [-4.557, -2.371, -4.196], [-3.038, -8.498, -4.196], [-1.519, -2.371, -4.196], [0.0, -8.498, -4.196], [-4.557, -4.28, -3.866], [-3.038, -10.408, -3.866], [-1.519, -4.28, -3.866], [0.0, -10.408, -3.866], [-4.557, -6.171, -3.178], [-3.038, -0.043, -3.178], [-1.519, -6.171, -3.178], [0.0, -0.043, -3.178], [-4.557, -10.242, -2.462], [-3.038, -4.115, -2.462], [-1.519, -10.242, -2.462], [0.0, -4.115, -2.462], [-4.557, -12.133, -1.775], [-3.038, -6.005, -1.775], [-1.519, -12.133, -1.775], [0.0, -6.005, -1.775], [-4.557, -1.787, -1.445], [-3.038, -7.915, -1.445], [-1.519, -1.787, -1.445], [0.0, -7.915, -1.445], [-4.557, -8.908, -1.156], [-3.038, -2.78, -1.156], [-1.519, -8.908, -1.156], [0.0, -2.78, -1.156], [-4.557, -5.652, -0.616], [-3.038, -11.78, -0.616], [-1.519, -5.652, -0.616], [0.0, -11.78, -0.616], [-4.557, -9.376, 0.616], [-3.038, -3.248, 0.616], [-1.519, -9.376, 0.616], [0.0, -3.248, 0.616], [-4.557, -6.119, 1.156], [-3.038, -12.247, 1.156], [-1.519, -6.119, 1.156], [0.0, -12.247, 1.156], [-4.557, -0.985, 1.445], [-3.038, -7.113, 1.445], [-1.519, -0.985, 1.445], [0.0, -7.113, 1.445], [-4.557, -2.894, 1.775], [-3.038, -9.022, 1.775], [-1.519, -2.894, 1.775], [0.0, -9.022, 1.775], [-4.557, -4.785, 2.462], [-3.038, -10.913, 2.462], [-1.519, -4.785, 2.462], [0.0, -10.913, 2.462], [-4.557, -8.857, 3.178], [-3.038, -2.729, 3.178], [-1.519, -8.857, 3.178], [0.0, -2.729, 3.178], [-4.557, -10.747, 3.866], [-3.038, -4.619, 3.866], [-1.519, -10.747, 3.866], [0.0, -4.619, 3.866], [-4.557, -0.401, 4.196], [-3.038, -6.529, 4.196], [-1.519, -0.401, 4.196], [0.0, -6.529, 4.196], [-4.557, -7.522, 4.484], [-3.038, -1.394, 4.484], [-1.519, -7.522, 4.484], [0.0, -1.394, 4.484], [-4.557, -4.245, 5.04], [-3.036, -10.367, 5.039], [-1.516, -4.243, 5.036], [-0.009, -10.373, 5.042], [-4.571, -7.966, 6.303], [-3.036, -1.815, 6.298], [-1.506, -7.961, 6.286], [0.0, -1.854, 6.256], [-1.514, -4.775, 6.761], [-4.534, -4.764, 6.773], [-3.055, -10.843, 6.79], [-0.021, -10.837, 6.797], [-4.577, -11.815, 7.07], [-3.027, -5.742, 7.074], [-6.062, -5.682, 7.204], [-1.538, -11.79, 7.219], [-1.516, -1.439, 7.399], [-4.562, -1.424, 7.423], [-3.049, -7.63, 7.435], [-6.072, -7.605, 7.477], [-1.533, -3.415, 8.093], [-4.514, -3.397, 8.096], [-3.055, -9.53, 8.134], [-0.043, -9.532, 8.15], [-0.057, -1.419, 8.726], [-1.561, -7.501, 8.826], [-3.102, -1.332, 8.941], [-4.622, -7.471, 8.968], [-6.037, -3.307, 9.236], [-2.984, -3.257, 9.374], [-1.542, -9.391, 9.441], [-4.588, -9.439, 9.496], [-3.185, -5.116, 9.687], [-4.599, -11.316, 9.748], [-0.194, -5.052, 9.962], [-1.74, -6.242, 10.186], [-1.518, -11.267, 10.257], [-4.651, -6.081, 10.39], [-3.137, 0.011, 10.456], [-5.975, -0.454, 10.658], [-3.033, -9.136, 10.802], [-6.04, -9.136, 10.853], [-5.4, -2.714, 10.955], [-2.199, -2.893, 11.041], [-0.76, -4.199, 12.131], [-1.494, -10.055, 12.252], [-4.491, -8.565, 12.434], [-1.689, -6.818, 12.478], [-3.831, -2.596, 12.514], [-4.024, -11.964, 12.799], [-4.204, -5.74, 12.829], [-5.777, -1.152, 14.42], [-5.709, -10.399, 14.408], [-5.971, -7.242, 14.491], [-2.62, -4.22, 14.553], [-5.628, -4.117, 14.589], [-2.869, -10.169, 14.614], [-2.468, -1.174, 14.53], [-2.837, -7.301, 14.768], [-4.204, -11.874, 16.482], [-1.28, -8.81, 16.524], [-4.265, -5.74, 16.548], [-1.108, -2.658, 16.461], [-1.158, -11.823, 16.442], [-4.435, -8.783, 16.517], [-1.174, -5.718, 16.532], [-4.15, -2.564, 16.43], [-2.801, -10.326, 18.422], [-5.787, -7.238, 18.503], [-2.703, -4.161, 18.414], [-5.706, -1.088, 18.43], [-2.644, -1.113, 18.438], [-5.806, -10.32, 18.463], [-2.822, -7.243, 18.482], [-5.68, -4.155, 18.416], [-4.308, -11.8, 20.32], [-1.297, -8.818, 20.264], [-4.182, -5.684, 20.428], [-1.134, -2.635, 20.274], [-1.222, -11.787, 20.389], [-4.429, -8.788, 20.537], [-1.194, -5.651, 20.351], [-4.106, -2.688, 20.396]]}, "structure_relaxed_in_r2scan": {"lattice_angstrom": [[-6.077, 0.0, 0.0], [0.0, -12.256, 0.0], [3.011, 4.997, 36.83]], "species": ["Pt", "Pt", "Pt", "Pt", "Pt", "Pt", "Ga", "Pt", "Pt", "Pt", "Ga", "Y", "Y", "Y", "Ga", "O", "O", "Y", "O", "O", "O", "Y", "O", "O", "O", "Ga", "Ga", "Ga", "Ga", "Ga", "O", "O", "O", "O", "O", "O", "O", "O", "Ga", "Ga", "Ga", "Ga", "O", "O", "O", "O", "Ga", "Ga", "Ga", "Ga", "O", "O", "O", "O", "O", "O", "O", "O", "Ga", "Ga", "Ga", "Ga", "O", "O", "O", "O", "Ga", "Ga", "Ga", "Ga", "O", "O", "O", "O", "O", "O", "O", "O", "Ga", "Ga", "Ga", "Ga", "O", "O", "O", "O", "Ga", "Ga", "Ga", "Ga", "O", "O", "O", "O", "O", "O", "O", "O", "Ga", "Ga", "Ga", "Ga", "O", "O", "O", "O", "Ga", "Ga", "Ga", "Ga", "O", "O", "O", "O", "O", "O", "O", "O", "Ga", "Ga", "Ga", "Ga", "O", "O", "O", "O", "Ga", "Ga", "Ga", "Ga", "O", "O", "O", "O", "O", "O", "O", "O", "Ga", "Ga", "Ga", "Ga", "O", "O", "O", "O", "Ga", "Ga", "Ga", "Ga", "O", "O", "O", "O", "O", "O", "O", "O", "Ga", "Ga", "Ga", "Ga", "O", "O", "O", "Ga", "O", "Ga", "Ga", "Y", "O", "O", "O", "O", "Y", "Y", "Y", "Pt", "Y", "Pt", "Pt", "Pt", "Pt", "Pt", "Pt", "Pt", "Pt", "Pt", "Pt", "Pt", "Pt", "Pt", "Pt", "Y", "Y", "Y", "Y", "Pt", "Pt", "Pt", "Pt", "Pt", "Pt", "Pt", "Pt", "Pt", "Pt", "Pt", "Pt", "Y", "Y", "Y", "Y"], "cartesian_positions_angstrom": [[-2.531, -9.034, -14.696], [-5.416, -0.1, -14.711], [-5.641, -3.056, -14.61], [-5.925, -5.896, -14.605], [-2.819, -6.149, -14.636], [-2.115, -11.775, -14.103], [-1.857, -3.905, -14.192], [-3.328, -1.962, -13.802], [-4.543, -7.897, -13.433], [-0.351, -9.811, -13.378], [-4.127, -10.651, -13.353], [-1.389, -7.16, -12.53], [-4.433, -5.029, -12.506], [-0.344, -1.316, -12.456], [-1.645, -10.595, -11.53], [-1.13, -3.0, -11.001], [-5.989, -6.207, -10.867], [-3.145, -2.06, -10.95], [-4.945, -0.718, -10.852], [-2.868, -6.078, -10.835], [-1.669, -0.184, -10.708], [-4.819, -8.844, -10.682], [-4.435, -3.872, -10.391], [-3.159, -10.257, -10.372], [-0.188, -10.323, -10.189], [-6.013, -3.166, -9.68], [-1.411, -5.933, -9.629], [-6.062, -12.078, -9.603], [-4.416, -5.696, -9.583], [-2.989, -11.784, -9.306], [-4.585, -7.475, -8.813], [-3.083, -1.422, -8.744], [-1.402, -7.526, -8.708], [-0.037, -1.615, -8.654], [-0.097, -4.852, -8.597], [-3.033, -5.459, -8.195], [-4.593, -11.662, -8.177], [-1.505, -11.682, -8.082], [-2.994, -7.413, -7.5], [-4.554, -1.3, -7.399], [-6.056, -7.576, -7.424], [-1.57, -1.289, -7.38], [-3.039, -9.358, -7.212], [-4.576, -3.222, -7.115], [-6.048, -9.411, -7.14], [-1.596, -3.183, -7.06], [-3.077, -4.225, -6.809], [-1.518, -10.325, -6.819], [-4.532, -10.368, -6.816], [-0.058, -4.123, -6.787], [-4.563, -7.051, -6.293], [-3.07, -0.867, -6.225], [-1.487, -7.03, -6.257], [-0.007, -0.904, -6.238], [-4.55, -10.758, -5.034], [-3.048, -4.655, -5.028], [-1.522, -10.74, -5.036], [-0.006, -4.65, -5.048], [-4.557, -7.505, -4.484], [-3.038, -1.377, -4.484], [-1.519, -7.505, -4.484], [0.0, -1.377, -4.484], [-4.557, -2.371, -4.196], [-3.038, -8.498, -4.196], [-1.519, -2.371, -4.196], [0.0, -8.498, -4.196], [-4.557, -4.28, -3.866], [-3.038, -10.408, -3.866], [-1.519, -4.28, -3.866], [0.0, -10.408, -3.866], [-4.557, -6.171, -3.178], [-3.038, -0.043, -3.178], [-1.519, -6.171, -3.178], [0.0, -0.043, -3.178], [-4.557, -10.242, -2.462], [-3.038, -4.115, -2.462], [-1.519, -10.242, -2.462], [0.0, -4.115, -2.462], [-4.557, -12.133, -1.775], [-3.038, -6.005, -1.775], [-1.519, -12.133, -1.775], [0.0, -6.005, -1.775], [-4.557, -1.787, -1.445], [-3.038, -7.915, -1.445], [-1.519, -1.787, -1.445], [0.0, -7.915, -1.445], [-4.557, -8.908, -1.156], [-3.038, -2.78, -1.156], [-1.519, -8.908, -1.156], [0.0, -2.78, -1.156], [-4.557, -5.652, -0.616], [-3.038, -11.78, -0.616], [-1.519, -5.652, -0.616], [0.0, -11.78, -0.616], [-4.557, -9.376, 0.616], [-3.038, -3.248, 0.616], [-1.519, -9.376, 0.616], [0.0, -3.248, 0.616], [-4.557, -6.119, 1.156], [-3.038, -12.247, 1.156], [-1.519, -6.119, 1.156], [0.0, -12.247, 1.156], [-4.557, -0.985, 1.445], [-3.038, -7.113, 1.445], [-1.519, -0.985, 1.445], [0.0, -7.113, 1.445], [-4.557, -2.894, 1.775], [-3.038, -9.022, 1.775], [-1.519, -2.894, 1.775], [0.0, -9.022, 1.775], [-4.557, -4.785, 2.462], [-3.038, -10.913, 2.462], [-1.519, -4.785, 2.462], [0.0, -10.913, 2.462], [-4.557, -8.857, 3.178], [-3.038, -2.729, 3.178], [-1.519, -8.857, 3.178], [0.0, -2.729, 3.178], [-4.557, -10.747, 3.866], [-3.038, -4.619, 3.866], [-1.519, -10.747, 3.866], [0.0, -4.619, 3.866], [-4.557, -0.401, 4.196], [-3.038, -6.529, 4.196], [-1.519, -0.401, 4.196], [0.0, -6.529, 4.196], [-4.557, -7.522, 4.484], [-3.038, -1.394, 4.484], [-1.519, -7.522, 4.484], [0.0, -1.394, 4.484], [-4.562, -4.286, 5.014], [-3.039, -10.395, 5.025], [-1.516, -4.284, 5.011], [-0.009, -10.396, 5.021], [-4.579, -8.024, 6.269], [-3.05, -1.887, 6.218], [-1.528, -8.005, 6.266], [-0.016, -1.842, 6.246], [-1.526, -4.82, 6.753], [-4.555, -4.815, 6.761], [-3.068, -10.873, 6.8], [-0.032, -10.891, 6.787], [-4.585, -11.844, 7.056], [-3.042, -5.796, 7.007], [-6.08, -5.765, 7.113], [-1.553, -11.826, 7.161], [-1.577, -1.481, 7.425], [-4.553, -1.475, 7.428], [-3.071, -7.666, 7.459], [-6.089, -7.658, 7.465], [-1.503, -3.483, 8.044], [-4.564, -3.48, 8.05], [-3.06, -9.577, 8.148], [-0.068, -9.583, 8.138], [-0.082, -1.433, 8.733], [-1.572, -7.535, 8.836], [-3.098, -1.46, 8.73], [-4.602, -7.494, 8.883], [-6.04, -3.323, 9.21], [-2.967, -3.257, 9.321], [-1.535, -9.42, 9.49], [-4.625, -9.455, 9.461], [-3.142, -5.12, 9.645], [-4.654, -11.336, 9.854], [-0.185, -5.071, 9.932], [-1.725, -6.258, 10.228], [-1.548, -11.231, 10.509], [-4.637, -6.057, 10.36], [-3.324, 0.731, 11.113], [-6.06, -0.52, 10.707], [-3.072, -9.253, 10.794], [-5.989, -9.065, 10.794], [-5.312, -2.731, 10.889], [-2.104, -2.844, 10.962], [-0.693, -4.138, 12.136], [-1.277, -9.766, 12.402], [-4.363, -8.408, 12.453], [-1.543, -6.811, 12.545], [-3.757, -2.634, 12.467], [-4.173, -11.893, 13.296], [-4.071, -5.639, 12.73], [-5.844, -1.465, 14.206], [-5.678, -9.962, 14.534], [-5.814, -7.094, 14.528], [-2.558, -4.236, 14.517], [-5.55, -4.225, 14.575], [-2.828, -9.929, 14.616], [-2.403, -1.307, 14.434], [-2.822, -7.156, 14.762], [-4.143, -11.862, 16.21], [-1.229, -8.729, 16.517], [-4.237, -5.7, 16.619], [-1.045, -2.695, 16.426], [-1.097, -11.803, 16.231], [-4.311, -8.642, 16.621], [-1.15, -5.689, 16.526], [-4.124, -2.557, 16.337], [-2.738, -10.361, 18.306], [-5.81, -7.189, 18.519], [-2.662, -4.095, 18.375], [-5.66, -1.008, 18.275], [-2.6, -1.044, 18.268], [-5.775, -10.328, 18.342], [-2.734, -7.162, 18.515], [-5.656, -4.086, 18.392], [-4.24, -11.784, 20.197], [-1.292, -8.828, 20.179], [-4.182, -5.648, 20.347], [-1.093, -2.546, 20.203], [-1.172, -11.781, 20.236], [-4.416, -8.746, 20.444], [-1.163, -5.536, 20.32], [-4.087, -2.578, 20.235]]}}, {"contact_face": "(110)", "contact_strains_percent": [4.9, -0.3], "area_angstrom2": 74.5, "formula": "Ga64O97Pt36Y18", "electron_barrier_eV": 0.13, "hole_barrier_eV": 4.06, "interface_energy_J_per_m2": 0.15, "rough_electron_barriers_at_the_semiconductors_upper_and_lower_faces_from_the_field_in_its_middle_eV": [-0.75, 1.01], "k_mesh": [4, 2, 1], "largest_force_eV_per_angstrom": 0.069, "relaxation_settled": true, "thickest_mixed_layer_angstrom": 2.9, "contact_atoms": 54, "contact_atoms_over_3.6_angstrom_from_the_semiconductors": 29, "structure_from_the_learned_potential": {"lattice_angstrom": [[-6.077, 0.0, 0.0], [0.0, -12.256, 0.0], [0.733, 3.507, 37.355]], "species": ["Y", "Pt", "Pt", "Y", "Pt", "Y", "Pt", "Pt", "Pt", "Pt", "Pt", "Pt", "Pt", "Pt", "Y", "Ga", "Pt", "Y", "Y", "O", "O", "O", "Y", "O", "O", "Ga", "Ga", "Ga", "O", "O", "O", "O", "Ga", "Ga", "Ga", "Ga", "O", "O", "O", "O", "O", "O", "O", "O", "Ga", "Ga", "Ga", "Ga", "O", "O", "O", "O", "Ga", "Ga", "Ga", "Ga", "O", "O", "O", "O", "O", "O", "O", "O", "Ga", "Ga", "Ga", "Ga", "O", "O", "O", "O", "Ga", "Ga", "Ga", "Ga", "O", "O", "O", "O", "O", "O", "O", "O", "Ga", "Ga", "Ga", "Ga", "O", "O", "O", "O", "Ga", "Ga", "Ga", "Ga", "O", "O", "O", "O", "O", "O", "O", "O", "Ga", "Ga", "Ga", "Ga", "O", "O", "O", "O", "Ga", "Ga", "Ga", "Ga", "O", "O", "O", "O", "O", "O", "O", "O", "Ga", "Ga", "Ga", "Ga", "O", "O", "O", "O", "Ga", "Ga", "Ga", "Ga", "O", "O", "O", "O", "O", "O", "O", "O", "Ga", "Ga", "Ga", "Ga", "O", "O", "O", "O", "Ga", "Ga", "Ga", "Ga", "O", "O", "O", "O", "O", "O", "O", "O", "Ga", "Ga", "Ga", "Ga", "Ga", "O", "Y", "Ga", "O", "O", "O", "O", "O", "O", "O", "Y", "Y", "Ga", "Y", "Y", "Ga", "Pt", "Pt", "Pt", "Pt", "Pt", "Pt", "Y", "Y", "Y", "Pt", "Pt", "Pt", "Pt", "Pt", "Pt", "Pt", "Pt", "Pt", "Pt", "Pt", "Pt", "Y", "Y", "Y", "Pt", "Pt", "Pt", "Pt", "Pt", "Pt"], "cartesian_positions_angstrom": [[-5.752, -10.638, -16.036], [-2.761, -10.566, -15.845], [-2.698, -6.479, -15.811], [-5.737, -6.451, -15.701], [-2.708, -2.369, -15.694], [-5.781, -2.401, -15.636], [-1.258, -8.546, -14.577], [-4.096, -8.576, -14.566], [-1.395, -0.216, -14.495], [-4.049, -4.465, -14.368], [-1.332, -4.51, -14.319], [-4.171, -0.352, -14.363], [-5.73, -10.366, -13.367], [-5.335, -2.864, -12.693], [-2.748, -6.73, -12.687], [-5.809, -5.27, -12.575], [-5.447, -7.822, -12.457], [-2.871, -10.653, -12.428], [-0.046, -0.389, -12.024], [-1.974, -8.634, -11.883], [-1.954, -12.278, -10.978], [-6.078, -5.981, -10.801], [-3.077, -2.442, -10.732], [-3.024, -5.984, -10.708], [-4.644, -12.157, -10.57], [-4.736, -8.799, -10.33], [-6.028, -2.863, -10.255], [-1.648, -8.9, -10.086], [-3.213, -9.96, -10.069], [-1.536, -3.746, -9.989], [-0.128, -9.952, -9.932], [-4.503, -3.776, -9.788], [-4.531, -5.664, -9.548], [-1.546, -5.601, -9.544], [-3.089, -11.818, -9.426], [-5.992, -11.718, -9.204], [-4.59, -7.58, -8.889], [-0.068, -1.428, -8.88], [-1.536, -7.555, -8.858], [-3.076, -1.401, -8.776], [-0.023, -5.523, -8.156], [-1.537, -11.581, -8.156], [-3.042, -5.529, -8.108], [-4.534, -11.602, -7.996], [-0.005, -7.394, -7.454], [-1.538, -1.355, -7.448], [-3.038, -7.378, -7.43], [-4.54, -1.334, -7.382], [-3.022, -9.305, -7.196], [-0.008, -9.319, -7.167], [-1.529, -3.237, -7.139], [-4.577, -3.214, -7.076], [-0.013, -4.217, -6.804], [-3.054, -4.199, -6.802], [-1.523, -10.281, -6.781], [-4.546, -10.218, -6.745], [-4.564, -7.082, -6.285], [-3.018, -0.92, -6.258], [-1.514, -7.066, -6.276], [-0.016, -0.935, -6.292], [-4.555, -10.76, -5.023], [-3.04, -4.661, -5.032], [-1.52, -10.77, -5.039], [-0.003, -4.668, -5.034], [-4.557, -7.505, -4.484], [-3.038, -1.377, -4.484], [-1.519, -7.505, -4.484], [0.0, -1.377, -4.484], [-4.557, -2.371, -4.196], [-3.038, -8.498, -4.196], [-1.519, -2.371, -4.196], [0.0, -8.498, -4.196], [-4.557, -4.28, -3.866], [-3.038, -10.408, -3.866], [-1.519, -4.28, -3.866], [0.0, -10.408, -3.866], [-4.557, -6.171, -3.178], [-3.038, -0.043, -3.178], [-1.519, -6.171, -3.178], [0.0, -0.043, -3.178], [-4.557, -10.242, -2.462], [-3.038, -4.115, -2.462], [-1.519, -10.242, -2.462], [0.0, -4.115, -2.462], [-4.557, -12.133, -1.775], [-3.038, -6.005, -1.775], [-1.519, -12.133, -1.775], [0.0, -6.005, -1.775], [-4.557, -1.787, -1.445], [-3.038, -7.915, -1.445], [-1.519, -1.787, -1.445], [0.0, -7.915, -1.445], [-4.557, -8.908, -1.156], [-3.038, -2.78, -1.156], [-1.519, -8.908, -1.156], [0.0, -2.78, -1.156], [-4.557, -5.652, -0.616], [-3.038, -11.78, -0.616], [-1.519, -5.652, -0.616], [0.0, -11.78, -0.616], [-4.557, -9.376, 0.616], [-3.038, -3.248, 0.616], [-1.519, -9.376, 0.616], [0.0, -3.248, 0.616], [-4.557, -6.119, 1.156], [-3.038, -12.247, 1.156], [-1.519, -6.119, 1.156], [0.0, -12.247, 1.156], [-4.557, -0.985, 1.445], [-3.038, -7.113, 1.445], [-1.519, -0.985, 1.445], [0.0, -7.113, 1.445], [-4.557, -2.894, 1.775], [-3.038, -9.022, 1.775], [-1.519, -2.894, 1.775], [0.0, -9.022, 1.775], [-4.557, -4.785, 2.462], [-3.038, -10.913, 2.462], [-1.519, -4.785, 2.462], [0.0, -10.913, 2.462], [-4.557, -8.857, 3.178], [-3.038, -2.729, 3.178], [-1.519, -8.857, 3.178], [0.0, -2.729, 3.178], [-4.557, -10.747, 3.866], [-3.038, -4.619, 3.866], [-1.519, -10.747, 3.866], [0.0, -4.619, 3.866], [-4.557, -0.401, 4.196], [-3.038, -6.529, 4.196], [-1.519, -0.401, 4.196], [0.0, -6.529, 4.196], [-4.557, -7.522, 4.484], [-3.038, -1.394, 4.484], [-1.519, -7.522, 4.484], [0.0, -1.394, 4.484], [-4.56, -4.246, 5.073], [-3.04, -10.404, 5.04], [-1.52, -4.254, 5.075], [0.002, -10.388, 5.063], [-4.531, -7.988, 6.256], [-3.066, -1.804, 6.311], [-1.513, -8.036, 6.218], [-0.004, -1.792, 6.347], [-3.018, -10.878, 6.775], [-1.514, -4.727, 6.822], [-6.087, -10.822, 6.819], [-4.584, -4.718, 6.818], [-0.005, -5.706, 7.184], [-1.505, -11.786, 7.229], [-4.561, -11.719, 7.313], [-3.052, -5.629, 7.268], [-0.025, -7.662, 7.33], [-2.985, -7.592, 7.364], [-4.58, -1.36, 7.516], [-1.55, -1.397, 7.514], [-2.926, -9.535, 8.067], [-6.07, -9.519, 8.197], [-1.536, -3.436, 8.25], [-4.673, -3.536, 8.341], [-1.54, -7.381, 8.681], [-4.556, -7.475, 8.694], [-3.088, -1.361, 8.831], [-6.09, -1.274, 8.946], [-3.108, -3.113, 9.325], [-4.363, -9.426, 9.244], [-0.108, -3.218, 9.534], [-1.471, -9.318, 9.634], [-5.596, -6.698, 9.96], [-0.401, -5.145, 10.227], [-2.336, -6.487, 10.599], [-5.914, -12.128, 10.465], [-1.386, -10.988, 10.538], [-4.79, -10.577, 10.585], [-0.414, -8.119, 10.782], [-3.04, -8.677, 10.58], [-3.066, -3.982, 10.916], [-0.077, -2.883, 11.366], [-4.391, -6.567, 11.393], [-4.784, -8.786, 12.094], [-4.987, -4.633, 12.169], [-5.195, -0.872, 12.578], [-1.96, -11.102, 12.705], [-1.867, -2.976, 12.742], [-1.829, -7.114, 13.546], [-3.393, -0.957, 14.22], [-0.546, -9.142, 14.381], [-3.29, -5.03, 14.425], [-0.618, -5.028, 14.397], [-0.696, -0.9, 14.422], [-3.25, -9.093, 14.422], [-4.989, -11.167, 15.64], [-5.016, -2.973, 15.658], [-4.986, -7.077, 15.661], [-1.984, -2.967, 15.785], [-1.996, -11.17, 15.8], [-1.946, -7.08, 15.998], [-3.53, -5.005, 17.235], [-3.531, -9.154, 17.237], [-3.536, -0.946, 17.179], [-0.4, -5.011, 17.235], [-0.396, -9.162, 17.223], [-0.402, -0.936, 17.221], [-5.005, -7.091, 18.531], [-5.006, -11.205, 18.653], [-4.996, -2.954, 18.64], [-1.966, -7.09, 18.741], [-1.979, -11.213, 18.695], [-1.964, -2.934, 18.66], [-0.403, -4.975, 20.023], [-0.439, -9.205, 20.036], [-0.424, -0.925, 20.138], [-3.489, -4.982, 20.03], [-3.509, -9.198, 20.064], [-3.525, -0.927, 20.131]]}, "structure_relaxed_in_r2scan": {"lattice_angstrom": [[-6.077, 0.0, 0.0], [0.0, -12.256, 0.0], [0.687, 3.505, 37.317]], "species": ["Y", "Pt", "Pt", "Y", "Pt", "Y", "Pt", "Pt", "Pt", "Pt", "Pt", "Pt", "Pt", "Pt", "Y", "Ga", "Pt", "Y", "Y", "O", "O", "O", "Y", "O", "O", "Ga", "Ga", "Ga", "O", "O", "O", "O", "Ga", "Ga", "Ga", "Ga", "O", "O", "O", "O", "O", "O", "O", "O", "Ga", "Ga", "Ga", "Ga", "O", "O", "O", "O", "Ga", "Ga", "Ga", "Ga", "O", "O", "O", "O", "O", "O", "O", "O", "Ga", "Ga", "Ga", "Ga", "O", "O", "O", "O", "Ga", "Ga", "Ga", "Ga", "O", "O", "O", "O", "O", "O", "O", "O", "Ga", "Ga", "Ga", "Ga", "O", "O", "O", "O", "Ga", "Ga", "Ga", "Ga", "O", "O", "O", "O", "O", "O", "O", "O", "Ga", "Ga", "Ga", "Ga", "O", "O", "O", "O", "Ga", "Ga", "Ga", "Ga", "O", "O", "O", "O", "O", "O", "O", "O", "Ga", "Ga", "Ga", "Ga", "O", "O", "O", "O", "Ga", "Ga", "Ga", "Ga", "O", "O", "O", "O", "O", "O", "O", "O", "Ga", "Ga", "Ga", "Ga", "O", "O", "O", "O", "Ga", "Ga", "Ga", "Ga", "O", "O", "O", "O", "O", "O", "O", "O", "Ga", "Ga", "Ga", "Ga", "Ga", "O", "Y", "Ga", "O", "O", "O", "O", "O", "O", "O", "Y", "Y", "Ga", "Y", "Y", "Ga", "Pt", "Pt", "Pt", "Pt", "Pt", "Pt", "Y", "Y", "Y", "Pt", "Pt", "Pt", "Pt", "Pt", "Pt", "Pt", "Pt", "Pt", "Pt", "Pt", "Pt", "Y", "Y", "Y", "Pt", "Pt", "Pt", "Pt", "Pt", "Pt"], "cartesian_positions_angstrom": [[-5.693, -10.656, -16.091], [-2.709, -10.578, -15.835], [-2.637, -6.464, -15.751], [-5.675, -6.446, -15.68], [-2.658, -2.382, -15.68], [-5.717, -2.402, -15.647], [-1.24, -8.577, -14.573], [-3.999, -8.598, -14.542], [-1.366, -0.246, -14.49], [-3.989, -4.442, -14.292], [-1.308, -4.475, -14.24], [-4.085, -0.338, -14.357], [-5.704, -10.452, -13.453], [-5.476, -2.989, -12.699], [-2.749, -6.732, -12.67], [-5.78, -5.447, -12.593], [-5.535, -7.993, -12.559], [-2.746, -10.587, -12.483], [-0.009, -0.433, -12.076], [-1.846, -8.552, -11.806], [-1.868, -12.222, -10.932], [-6.1, -5.874, -10.726], [-3.1, -2.448, -10.735], [-3.041, -5.985, -10.682], [-4.634, -12.214, -10.566], [-4.725, -8.772, -10.355], [-6.068, -2.882, -10.258], [-1.62, -8.917, -10.026], [-3.195, -9.951, -10.072], [-1.589, -3.712, -9.902], [-0.092, -9.946, -9.873], [-4.516, -3.745, -9.757], [-4.553, -5.641, -9.548], [-1.554, -5.584, -9.546], [-3.091, -11.806, -9.447], [-6.013, -11.74, -9.251], [-4.595, -7.573, -8.857], [-0.064, -1.43, -8.828], [-1.541, -7.553, -8.811], [-3.07, -1.387, -8.765], [-0.032, -5.505, -8.112], [-1.542, -11.578, -8.137], [-3.051, -5.515, -8.089], [-4.556, -11.596, -8.006], [-0.01, -7.374, -7.452], [-1.547, -1.326, -7.45], [-3.051, -7.365, -7.439], [-4.555, -1.31, -7.404], [-3.03, -9.296, -7.149], [-0.015, -9.293, -7.093], [-1.533, -3.202, -7.067], [-4.579, -3.185, -7.027], [-0.016, -4.193, -6.799], [-3.057, -4.18, -6.808], [-1.526, -10.278, -6.782], [-4.557, -10.224, -6.76], [-4.568, -7.064, -6.262], [-3.033, -0.905, -6.242], [-1.526, -7.053, -6.254], [-0.02, -0.914, -6.263], [-4.556, -10.744, -5.009], [-3.042, -4.639, -5.015], [-1.522, -10.756, -5.018], [-0.003, -4.647, -5.012], [-4.557, -7.505, -4.484], [-3.038, -1.377, -4.484], [-1.519, -7.505, -4.484], [0.0, -1.377, -4.484], [-4.557, -2.371, -4.196], [-3.038, -8.498, -4.196], [-1.519, -2.371, -4.196], [0.0, -8.498, -4.196], [-4.557, -4.28, -3.866], [-3.038, -10.408, -3.866], [-1.519, -4.28, -3.866], [0.0, -10.408, -3.866], [-4.557, -6.171, -3.178], [-3.038, -0.043, -3.178], [-1.519, -6.171, -3.178], [0.0, -0.043, -3.178], [-4.557, -10.242, -2.462], [-3.038, -4.115, -2.462], [-1.519, -10.242, -2.462], [0.0, -4.115, -2.462], [-4.557, -12.133, -1.775], [-3.038, -6.005, -1.775], [-1.519, -12.133, -1.775], [0.0, -6.005, -1.775], [-4.557, -1.787, -1.445], [-3.038, -7.915, -1.445], [-1.519, -1.787, -1.445], [0.0, -7.915, -1.445], [-4.557, -8.908, -1.156], [-3.038, -2.78, -1.156], [-1.519, -8.908, -1.156], [0.0, -2.78, -1.156], [-4.557, -5.652, -0.616], [-3.038, -11.78, -0.616], [-1.519, -5.652, -0.616], [0.0, -11.78, -0.616], [-4.557, -9.376, 0.616], [-3.038, -3.248, 0.616], [-1.519, -9.376, 0.616], [0.0, -3.248, 0.616], [-4.557, -6.119, 1.156], [-3.038, -12.247, 1.156], [-1.519, -6.119, 1.156], [0.0, -12.247, 1.156], [-4.557, -0.985, 1.445], [-3.038, -7.113, 1.445], [-1.519, -0.985, 1.445], [0.0, -7.113, 1.445], [-4.557, -2.894, 1.775], [-3.038, -9.022, 1.775], [-1.519, -2.894, 1.775], [0.0, -9.022, 1.775], [-4.557, -4.785, 2.462], [-3.038, -10.913, 2.462], [-1.519, -4.785, 2.462], [0.0, -10.913, 2.462], [-4.557, -8.857, 3.178], [-3.038, -2.729, 3.178], [-1.519, -8.857, 3.178], [0.0, -2.729, 3.178], [-4.557, -10.747, 3.866], [-3.038, -4.619, 3.866], [-1.519, -10.747, 3.866], [0.0, -4.619, 3.866], [-4.557, -0.401, 4.196], [-3.038, -6.529, 4.196], [-1.519, -0.401, 4.196], [0.0, -6.529, 4.196], [-4.557, -7.522, 4.484], [-3.038, -1.394, 4.484], [-1.519, -7.522, 4.484], [0.0, -1.394, 4.484], [-4.561, -4.26, 5.045], [-3.042, -10.415, 5.02], [-1.524, -4.266, 5.048], [-0.0, -10.402, 5.046], [-4.549, -7.995, 6.24], [-3.068, -1.815, 6.288], [-1.52, -8.045, 6.204], [-0.009, -1.82, 6.309], [-3.035, -10.881, 6.775], [-1.528, -4.728, 6.815], [-6.099, -10.812, 6.827], [-4.592, -4.724, 6.808], [-0.018, -5.708, 7.114], [-1.516, -11.798, 7.175], [-4.577, -11.749, 7.239], [-3.063, -5.648, 7.194], [-0.049, -7.656, 7.357], [-2.996, -7.607, 7.371], [-4.596, -1.382, 7.513], [-1.546, -1.407, 7.516], [-2.962, -9.538, 8.039], [-6.075, -9.52, 8.189], [-1.545, -3.444, 8.22], [-4.667, -3.54, 8.307], [-1.566, -7.379, 8.663], [-4.589, -7.463, 8.664], [-3.094, -1.371, 8.799], [-6.1, -1.304, 8.885], [-3.107, -3.118, 9.318], [-4.35, -9.387, 9.265], [-0.107, -3.254, 9.518], [-1.452, -9.3, 9.673], [-5.497, -6.672, 10.019], [-0.352, -5.14, 10.172], [-2.264, -6.481, 10.684], [-5.883, -12.095, 10.493], [-1.369, -10.978, 10.538], [-4.774, -10.554, 10.573], [-0.373, -8.09, 10.763], [-3.034, -8.646, 10.551], [-3.04, -3.984, 10.892], [-0.099, -2.869, 11.324], [-4.333, -6.528, 11.439], [-4.775, -8.788, 12.168], [-4.954, -4.568, 12.223], [-5.179, -0.903, 12.573], [-1.962, -11.134, 12.755], [-1.862, -2.96, 12.786], [-1.787, -7.127, 13.57], [-3.4, -0.967, 14.225], [-0.511, -9.168, 14.36], [-3.257, -5.025, 14.4], [-0.595, -5.029, 14.363], [-0.661, -0.922, 14.404], [-3.216, -9.116, 14.412], [-4.975, -11.174, 15.683], [-4.982, -3.007, 15.706], [-4.98, -7.075, 15.667], [-1.942, -2.97, 15.796], [-1.98, -11.196, 15.807], [-1.956, -7.103, 16.009], [-3.486, -5.015, 17.213], [-3.521, -9.166, 17.225], [-3.513, -0.969, 17.159], [-0.408, -5.017, 17.205], [-0.395, -9.169, 17.2], [-0.386, -0.959, 17.207], [-4.987, -7.087, 18.48], [-4.995, -11.223, 18.66], [-4.976, -2.965, 18.647], [-1.942, -7.093, 18.737], [-1.967, -11.241, 18.678], [-1.952, -2.937, 18.664], [-0.405, -4.975, 20.003], [-0.44, -9.224, 20.005], [-0.42, -0.935, 20.148], [-3.46, -4.98, 20.02], [-3.465, -9.218, 20.042], [-3.513, -0.934, 20.139]]}}], "notes_on_the_results": {"notes": ["in cells 1 and 2 one or more of the contact's atoms have at least four O neighbours, as in their oxide, which the mixed layer's thickness can miss; the barrier is that of this reacted interface", "at electron barriers under 0.31 eV the Fermi level is inside r²SCAN's own conduction band, whose electrons may hold the barrier up", "in all of its cells the two crystals have mixed, so the interface isn't abrupt: the barrier there is that of the mixed layer found, and not of the contact's own crystal and face, and the interface energy includes the heat of that reaction, as far as this thin cell and short search let it go", "the search could add or remove atoms at the chemical potentials given, as if from a reservoir, and the interface energy includes what that gained; had the two crystals been their only source, with pure elements left over, the same cells would give 1.53 J/m², or less if those elements reacted in turn", "the valence edge is the highest level on the k-mesh, without spin–orbit coupling, so the gap and the hole barrier may be a little over this method's converged values"]}, "run_times": ["structure search with the learned potential PET-MAD, 2 runs (213 to 215 atoms): 1,248 to 1,269 s each on 16 vCPUs (AMD EPYC).", "r²SCAN relaxation, 2 runs (213 to 215 atoms): 400 to 557 s each on 16 vCPUs (Intel Xeon).", "r²SCAN single point (213 atoms): 1,235 s on 16 vCPUs (Intel Xeon).", "r²SCAN single point (215 atoms): 241 s on 16 vCPUs (Intel Xeon)."]}